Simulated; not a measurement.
{"formula": "LaCuZnP2", "space_group": "P3m1", "property": "piezoelectric response", "method": {"name": "r²SCAN, from the Berry phases and stresses of strained cells, the Born charges and the vibrations at Γ, at 0 K", "program": "dft", "known_error": "In our tests of r²SCAN on three crystals like wurtzite, d₃₃ was 2 to 20% from the measured one, and a soft crystal's coefficients, or those whose electrons' and atoms' parts largely cancel, can be much further off."}, "notes": ["The coefficients are the independent ones of one domain, in Voigt's notation, with x along a and y in the plane of a and b. e is for a held strain, and d for a free crystal. Both change sign in the inverted crystal."], "caution": "The crystal's structure or ground state is in some doubt; see the notes after the results.", "structure": {"cell": {"a": 4.055, "c": 6.789}, "sites": [["La", "1a", 0, 0, 0], ["Cu", "1b", "1/3", "2/3", 0.349], ["Zn", "1c", "2/3", "1/3", 0.6084], ["P", "1b", "1/3", "2/3", 0.7153], ["P", "1c", "2/3", "1/3", 0.2556]], "relaxed_in": "r²SCAN", "starting_structure": "a calculated one from the Alexandria database"}, "values": {"largest_longitudinal_e_C_per_m2": 0.39, "largest_longitudinal_d_pC_per_N": 9.9, "largest_shear_d_pC_per_N": 24.1, "size_of_hydrostatic_d_pC_per_N": 0.3, "largest_longitudinal_g_mV_m_per_N": 41.8, "largest_thickness_coupling_k2_percent": 0.4, "largest_shear_thickness_coupling_k2_percent": 4.7, "largest_clamped_film_e31f_C_per_m2": 0.7, "largest_harvesting_figure_GPa": 2.1, "e_C_per_m2": {"e15": 0.46, "e22": -0.07, "e31": -0.13, "e33": 0.22}, "d_pC_per_N": {"d15": 24.0, "d22": 1.3, "d31": -1.1, "d33": 1.8}, "elastic_constants_GPa": {"C11": 173, "C12": 40.7, "C13": 52.6, "C33": 178, "C44": 20.4, "C14": 10.0}}, "ground_state": {"method": "r²SCAN", "program": "dft", "energy_above_hull_meV_per_atom": 0, "magnetic_order": "none"}, "repeats": [{"of": "piezoelectricity", "report": ["Piezoelectricity: no result. The Born charges aren't repeated from Berry phases across so small a gap."]}], "notes_on_the_results": {"notes": ["The longitudinal e is largest in size along (x, y, z) = (0.00, −0.78, 0.63), at +0.39 C/m². Of that, −0.23 comes from the electrons with the atoms held, and +0.62 from the atoms' shifts, to which the vibration at 239 cm⁻¹ (82% P, by kinetic energy) gives +0.39.", "A plate's most nearly longitudinal thickness vibration has a coupling k² of up to 0.4%, with the plate's normal along (x, y, z) = (0.00, −0.71, 0.70). Along it, the static permittivity with the cell held is 26.5, and the stiffness against stretching is 144 GPa. A shear thickness vibration's k² is up to 4.7%, with the normal along (x, y, z) = (0.00, −1.00, 0.01). Its motion is along (x, y, z) = (0.00, 0.07, 1.00), with an e of 0.46 C/m² in size and a stiffness at zero field of 19.7 GPa. The static permittivity along that normal is 24.4.", "In a film that its substrate holds in the plane, the transverse coefficient e₃₁,f, which is the charge on its faces for a stretch in the plane, is up to 0.70 C/m² in size, with the film's normal along (x, y, z) = (0.00, −0.92, 0.38). With that normal, e₃₁,f is −0.70 C/m² for a stretch along (x, y, z) = (0.00, 0.38, 0.92), against −0.19 for one across that. Of the −0.70, +0.25 comes from the electrons with the atoms held, and −0.95 from the atoms' shifts, to which the vibration at 239 cm⁻¹ (82% P, by kinetic energy) gives −0.65. The harvesting figure e₃₁,f²/ε is up to 2.1 GPa, with the normal along (x, y, z) = (0.00, −0.93, 0.38), where the film's relative permittivity is 25.5.", "In size, the largest longitudinal d is 9.9 pC/N, along (x, y, z) = (0.00, 0.82, 0.58). The largest voltage coefficient g of a plate with electrodes on its faces, which is d over the free crystal's permittivity, both along its normal, is 41.8 mV m/N, along (x, y, z) = (0.00, 0.83, 0.56). The largest shear coefficient of any cut is 24.1 pC/N in size, with the field along a, and the shear in a plane that contains the field. The hydrostatic coefficient, which is the polarisation that an equal pressure on all sides gives, is 0.3 pC/N in size. For a field along the polar axis, in whichever sense gives the larger result, the least of the three principal strain coefficients is −1.1 pC/N.", "The remaining notes are on the crystal's structure and ground state.", "In r²SCAN, a gap as narrow as this crystal's is often half the real one, or less."]}, "run_times": {"this_property": ["r²SCAN DFPT Γ-point phonons, permittivity and Born charges with their ground state (5 atoms, 288 k-points, further k-points of its own for the field's response): 29 s on 16 vCPUs (AMD EPYC).", "r²SCAN single point with Berry-phase polarisation, 5 runs (5 atoms, 847 k-points): 21 to 43 s each on 4 vCPUs (AMD EPYC), summing to 3.0 min.", "Together these used 20 vCPU-minutes."]}}